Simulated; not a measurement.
{"formula": "Sc0.25Zr0.75Ir3B4", "space_group": "P6_3/m", "property": "random alloy", "of": {"alloy": "Sc1-xZrxIr3B4", "x": 0.75}, "method": {"name": "r²SCAN on a special quasirandom cell of 128 atoms, at 0 K and without the entropy of mixing", "program": "The DFT code, and icet 4.0 for the arrangement", "known_error": "We have no test on such alloys, and in our tests on eight alloys of two metals, the mixing energy missed the measured or fitted one by 17 meV per atom on average, and by 48 in Cu–Au."}, "notes": ["In our tests two codes' mixing energies differed by up to 1.3 meV per atom, which here would be 0.06 eV in the interaction parameter.", "The cell holds only 4 Sc atoms, so it is a rough stand-in for a random alloy."], "values": {"mixing_energy_meV_per_atom": -3.2, "interaction_parameter_eV_per_shared_site": -0.138, "formation_energy_eV_per_atom": -0.589, "density_g_per_cm3": 13.29, "volume_Å3_per_atom": 10.93, "volume_above_vegards_law_percent": 0.0}, "structure": {"cell": {"a": 7.584, "c": 3.51}, "sites": [[{"Sc": 0.25, "Zr": 0.75}, "2c", "1/3", "2/3", 0.25], ["Ir", "6h", 0.3307, 0.075, 0.25], ["B", "2b", 0, 0, 0], ["B", "6h", 0.4486, 0.3978, 0.25]], "relaxed_in": "r²SCAN", "starting_structure": "one between the relaxed ScIr3B4 and ZrIr3B4, both begun in the structure of ScIr3B4, which is a measured one from the Crystallography Open Database"}, "ground_state": {"method": "r²SCAN", "program": "dft", "energy_above_hull_meV_per_atom": 0}, "notes_on_the_results": {"notes": ["Among measured and predicted phases the hull is of Zr4Ir12B15 (P-1), ScIr3B4 (P6_3/m), IrB (Cmcm) and ZrB2 (P6/mmm), and lies 3 meV per atom below the end members in this structure, from which the mixing energy is taken.", "The mixing energy takes the end members on the cell's own k-points, and would be −3.2 meV per atom with them on their usual meshes. In our tests on small cells of metals, the k-points left errors of up to 4 meV per atom in the mixing energy.", "Neither end member was found to have moments, and the cell was calculated without spin. Another cell, which was started with parallel spins on Zr, gave a mixing energy of −3.2 meV per atom, at x = 0.75.", "The structure is the supercell's average, in ScIr3B4's symmetry, and the atoms lie up to 0.04 Å from its sites. A learned potential took the relaxation's first steps, and DFT finished it.", "The formation energy is relative to hcp Sc (ferromagnetic in r²SCAN, unlike the real metal; the moments lower that metal by about 40 meV per Sc atom), ω-Zr (lower in r²SCAN than its usual form), fcc Ir and α-rhombohedral B."]}, "run_times": {"this_property": ["r²SCAN single point, 2 runs (16 atoms): 10 s (250 k-points, light settings) and 12 s (63 k-points, spin-polarised) on 4 vCPUs (AMD EPYC).", "r²SCAN single point, 3 runs (16 atoms): from 5 s (250 k-points, spin-polarised, light settings) to 9 s (686 k-points) on 16 vCPUs (AMD EPYC), summing to 23 s.", "r²SCAN relaxation (16 atoms, 275 k-points, 6 steps): 8 s on 16 vCPUs (AMD EPYC).", "r²SCAN single point with band energies (16 atoms, 297 k-points, bands at 166 k-points): 8 s on 16 vCPUs (AMD EPYC).", "r²SCAN single point with density of states (16 atoms, 144 k-points, 1,152-point k-mesh for the density of states): 6 s on 16 vCPUs (AMD EPYC).", "r²SCAN+SOC single point with density of states (16 atoms, 144 k-points, 1,152-point k-mesh for the density of states): 24 s on 16 vCPUs (AMD EPYC).", "The learned potential PET-MAD, first guess at the structure, which DFT may not use (16 atoms): 13 s on 4 vCPUs (AMD EPYC).", "r²SCAN single point, 2 runs (16 atoms): 10 s (63 k-points, spin-polarised) and 11 s (250 k-points, light settings) on 4 vCPUs (AMD EPYC).", "r²SCAN single point, 7 runs: from 6 s (16 atoms, 250 k-points, spin-polarised, light settings) to 6.2 min (128 atoms, 72 k-points) on 16 vCPUs (AMD EPYC), summing to 13 min.", "r²SCAN relaxation, 2 runs: 9 s (16 atoms, 275 k-points, 5 steps) and 6.7 min (128 atoms, 45 k-points, 4 steps) on 16 vCPUs (AMD EPYC).", "r²SCAN relaxation, 2 runs (128 atoms, 45 k-points, spin-polarised, 5 steps): 7.2 to 7.8 min each on 32 vCPUs (AMD EPYC).", "r²SCAN single point with band energies (16 atoms, 297 k-points, bands at 166 k-points): 12 s on 16 vCPUs (AMD EPYC).", "The learned potential PET-OMat, relaxations of the shaken end members, with the choice of their supercell (128 atoms): 36 s on 4 vCPUs (AMD EPYC).", "icet and the learned potential PET-OMat, search for a special quasirandom structure, and its relaxation to start DFT from (128 atoms): 26 s on 4 vCPUs (AMD EPYC).", "Together these used 14 vCPU-hours.", "Of these, the runs added for a random alloy's supercell (methods run: r²SCAN, a learned potential) used 14 vCPU-hours.", "A calculation may also rest on runs that weren't added for it.", "Its runs, timed or not, include those on its pure end members."]}}